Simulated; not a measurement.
{"formula": "Cu2CdO4", "space_group": "I4_1/a", "property": "elastic stiffness", "method": {"name": "r²SCAN, from the stresses under strains of about 1% with the atoms relaxed, at 0 K", "program": "dft", "known_error": "In our tests of r²SCAN on semiconductors and insulators without moments, the bulk modulus was typically 6% from the measured one (167 crystals), and the shear modulus 4%, mostly too high (57)."}, "notes": ["The constants are the independent ones, in Voigt's notation, with x along a and y in the plane of a and b.", "The first three moduli are a polycrystal's, as Hill's means of Reuss's and Voigt's bounds, and they give the sound speeds and the Debye temperature. The hydrostatic bulk modulus is a single crystal's, in the limit of zero pressure. The minimum conductivity is Cahill's estimate of what vibrations alone would carry in the same solid fully disordered, at high temperature, and isn't the crystal's.", "An elastically stable crystal can still have unstable vibrations.", "The remaining notes are on the crystal's structure and ground state.", "The gap of an oxide of Zn, Cd, In or tetravalent Sn in r²SCAN is often half the real one."], "structure": {"origin_choice": 2, "cell": {"a": 5.648, "c": 9.358}, "sites": [["Cu", "8c", 0, 0, 0], ["Cd", "4b", 0, 0.25, 0.625], ["O", "16f", 0.1424, 0.0284, 0.8252]], "relaxed_in": "r²SCAN", "starting_structure": "a calculated one from the Materials Project"}, "values": {"bulk_modulus_GPa": 149, "shear_modulus_GPa": 56.4, "young_modulus_GPa": 150, "poisson_ratio": 0.33, "elastically_stable": true, "elastic_constants_GPa": {"C11": 201, "C12": 97.7, "C13": 113, "C33": 332, "C44": 62.3, "C66": 42.3, "C16": 19.1}, "density_g_per_cm3": 6.75, "hydrostatic_bulk_modulus_GPa": 144, "bulk_modulus_bounds_GPa": [144, 154], "shear_modulus_bounds_GPa": [52.0, 60.7], "universal_anisotropy_index": 0.9, "bulk_over_shear_modulus": 2.65, "young_moduli_along_x_y_z_GPa": [125, 125, 246], "linear_compressibilities_along_x_y_z_per_TPa": [2.97, 2.97, 0.98], "longitudinal_sound_speed_km_per_s": 5.76, "transverse_sound_speed_km_per_s": 2.89, "mean_sound_speed_km_per_s": 3.24, "debye_temperature_K": 438, "minimum_lattice_thermal_conductivity_W_per_m_K": 1.3}, "ground_state": {"method": "r²SCAN", "program": "dft", "energy_above_hull_meV_per_atom": 0, "magnetic_order": "none"}, "run_times": {"this_property": ["r²SCAN relaxation in a fixed cell for the elastic constants, 5 runs (14 atoms, 432 k-points): from 21 s (3 steps) to 1.8 min (5 steps) on 16 vCPUs (AMD EPYC), summing to 5.3 min."]}}